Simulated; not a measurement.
{"formula": "BaCu3InS4", "space_group": "Ama2", "property": "Seebeck coefficient against doping and temperature", "of": {"carriers": "holes"}, "method": {"name": "Boltzmann equation at a constant relaxation time, on HSE06's bands with spin–orbit coupling, as our own script fitted them to its levels and r²SCAN's", "program": "The DFT code and BoltzTraP2 26.3.1", "known_error": "In our only tests with gaps over 1 eV in r²SCAN, on three oxides and TiCoSb, whose gaps reach 2.2 eV, it fell short of all 14 measured coefficients, typically by a third. Our checks add no k-points between the lines that a note describes, so a value can occasionally be off by several times what they show, above all where many bands cross near an edge, as in a supercell."}, "notes": ["Each mass is that of one parabolic band with as many holes and the same conductivity or Seebeck coefficient.", "While one sign of carrier conducts, the coefficient depends on how the relaxation time changes with energy, and not on its length. The second set of values has scattering in proportion to the density of states, which in doped crystals missed measurements by more, nearly always falling short, and sometimes had the wrong sign.", "The highest power factor is sought among the dopings of 10¹⁷ to 10²¹ per cm³ that give the coefficient the carriers' own sign, and leave the Fermi level within 0.5 eV of the gap.", "Doping only moves the Fermi level in the static crystal's bands, which is crude at 10²¹ per cm³. Phonon drag and polarons are left out, and whether the crystal can be so doped or so heated isn't calculated.", "The remaining notes are on the crystal's structure and ground state.", "r²SCAN puts Cu's and Ag's filled d levels too high, so such a compound's gap is typically 0.6 to 1.1 eV too narrow, and can close."], "caution": "Some of these results are doubtful; see the notes after them.", "structure": {"cell": {"a": 10.557, "b": 10.763, "c": 6.684}, "sites": [["Ba", "4a", 0, 0, 0], ["Cu", "4b", 0.25, 0.1126, 0.2976], ["Cu", "8c", 0.1234, 0.2136, 0.5879], ["In", "4b", 0.25, 0.3653, 0.0888], ["S", "4b", 0.25, 0.0754, 0.7508], ["S", "4b", 0.25, 0.4056, 0.7296], ["S", "8c", 0.0738, 0.248, 0.2547]], "relaxed_in": "r²SCAN", "starting_structure": "a calculated one from the Open Quantum Materials Database"}, "values": {"net_doping_per_cm3": [1e+18, 1e+19, 1e+20, 1e+21], "seebeck_coefficient_microvolt_per_K": {"300 K": [616, 418, 227, 62], "600 K": [691, 493, 296, 108], "900 K": [730, 532, 334, 141]}, "seebeck_coefficient_with_scattering_by_density_of_states_microvolt_per_K": {"300 K": [552, 356, 179, 38], "600 K": [648, 450, 255, 72], "900 K": [690, 491, 294, 100]}, "seebeck_coefficient_by_axis_microvolt_per_K": {"a": {"300 K": [617, 419, 228, 62], "600 K": [690, 492, 295, 105], "900 K": [725, 527, 328, 132]}, "b": {"300 K": [579, 382, 194, 91], "600 K": [704, 507, 315, 163], "900 K": [788, 590, 395, 220]}, "c": {"300 K": [618, 420, 228, 50], "600 K": [692, 494, 297, 118], "900 K": [749, 551, 354, 174]}}, "conductivity_over_relaxation_time_1e18_per_ohm_m_s": {"300 K": [0.027, 0.27, 2.6, 23], "600 K": [0.023, 0.23, 2.3, 20], "900 K": [0.019, 0.19, 1.9, 16]}, "conductivity_over_relaxation_time_by_axis_1e18_per_ohm_m_s": {"a": {"300 K": [0.069, 0.69, 6.8, 59], "600 K": [0.06, 0.6, 5.9, 51], "900 K": [0.05, 0.49, 4.9, 41]}, "b": {"300 K": [0.003, 0.03, 0.26, 1.9], "600 K": [0.0023, 0.023, 0.22, 2.1], "900 K": [0.0023, 0.023, 0.22, 2.3]}, "c": {"300 K": [0.0085, 0.085, 0.84, 6.8], "600 K": [0.0074, 0.073, 0.72, 6.1], "900 K": [0.0064, 0.064, 0.63, 5.7]}}, "fermi_level_below_the_valence_band_top_eV": {"300 K": [-0.12, -0.06, 0.01, 0.13], "600 K": [-0.29, -0.17, -0.05, 0.12], "900 K": [-0.49, -0.31, -0.13, 0.08]}, "conductivity_mass_in_electron_masses": {"300 K": [1.1, 1.1, 1.1, 1.3], "600 K": [1.2, 1.2, 1.2, 1.4], "900 K": [1.5, 1.5, 1.5, 1.7]}, "seebeck_mass_in_electron_masses": {"300 K": [2.6, 2.6, 2.6, 2.1], "600 K": [2.3, 2.3, 2.3, 2.0], "900 K": [2.1, 2.1, 2.1, 1.9]}, "highest_power_factor_over_relaxation_time_1e10_W_per_m_K2_s": {"300 K": 15, "600 K": 28, "900 K": 35}, "doping_at_that_power_factor_per_cm3": {"300 K": 2e+20, "600 K": 4e+20, "900 K": 6e+20}, "seebeck_coefficient_at_that_power_factor_microvolt_per_K": {"300 K": 158, "600 K": 174, "900 K": 182}, "gap_of_these_bands_eV": 2.03}, "ground_state": {"method": "r²SCAN", "program": "dft", "energy_above_hull_meV_per_atom": 12, "magnetic_order": "none"}, "notes_on_the_results": {"notes": ["The bands are r²SCAN's, corrected by a fit to HSE06's own levels at 37 k-points. Near the edges the fit misses a point that is left out of it by about 3 meV, on average.", "The bands have a gap of 2.03 eV, against a gap of 1.15 eV in r²SCAN with spin–orbit coupling.", "Within 0.3 eV of their top, the valence bands have maxima at Γ (one valley), at the zone-boundary point k = (0, 1, 0) (one valley, in one spin–orbit branch, 0.03 eV lower), at a point near k = (0.17, 0, 0) (2 valleys, in one spin–orbit branch, 0.16 eV lower) and at Γ (one valley, 0.28 eV lower). Here k is in the reciprocal axes of the conventional cell. Valleys with a barrier of under 15 meV between them count as one. Where the coupling parts the spins, a valley that is named for a point may lie beside it. Where two bands cross, the interpolation can make the crossing look like a valley.", "The sums count the calculated bands' states within 1.2 eV of the band edges, with BoltzTraP2's limit on the Fermi function's argument (fd._FD_XMAX) set to 60. For the second set, our script finds the mean squared velocity at each energy in bins of 0.005 meV, on up to eight randomly shifted k-meshes.", "BoltzTraP2 interpolated the bands from 797 k-points that symmetry leaves distinct, and misses further points near the edges by about 1 meV. The crystal's lattice planes lie up to 10.6 Å apart, so each k-point near a band edge was put on a line of 12 across the zone, at right angles to those planes. As a check, the sums were repeated with lines of half as many, and with a Fourier series that is smoother from one line to the next, each time with other random shifts. That changes the given tables of Seebeck coefficients and conductivities by 3% or less, with a coefficient's size taken as at least 86 μV/K and at most 500.", "The values without an axis are for grains of all orientations side by side. It can conduct under 5% as well along b as it does at best, so the coefficient there is of little use."]}, "run_times": {"this_property": ["r²SCAN+SOC single point with band energies, 9 runs (18 atoms, 32 k-points): from 27 s (bands at 7 k-points) to 84 s (bands at 58 k-points) on 16 vCPUs (AMD EPYC), summing to 8.9 min.", "Gaussian-process model of a hybrid's correction to the bands, 3 runs: 2 to 3 s each on 4 vCPUs (AMD EPYC), summing to 7 s.", "HSE06+SOC single point with band energies, 5 runs (18 atoms, 16 k-points, bands at 6 k-points, light settings): 2.3 to 3.8 min each on 32 vCPUs, summing to 14 min.", "r²SCAN+SOC single point with band energies, 7 runs (18 atoms, 32 k-points): from 84 s (bands at 71 k-points) to 5.0 min (bands at 70 k-points) on 16 vCPUs (Intel Xeon), summing to 20 min.", "BoltzTraP2, band interpolation and Boltzmann transport, 3 runs (18 atoms, 24 bands): from 23 s (739 irreducible k-points) to 29 s (797 irreducible k-points) on 4 vCPUs (Intel Xeon), summing to 76 s.", "BoltzTraP2, band interpolation and search for valleys (18 atoms, 24 bands, 310 irreducible k-points): 4 s on 4 vCPUs (Intel Xeon).", "Together these used 15 vCPU-hours."]}}